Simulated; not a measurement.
{"formula": "RhSbS3", "space_group": "Pnma", "property": "point defect", "of": {"defect": "Te on Sb's site"}, "method": {"name": "r²SCAN supercell at one k-point, searched from several starting structures in PBEsol, corrected for its size, and set against HSE06's band edges", "program": "VASP 6.6.1, with our DFT code for the band edges and the permittivity, and pydefect 0.10.1 for the correction"}, "notes": ["Charges from +1 to −1 were calculated, in a supercell of 60 atoms whose images lie 9.5 Å apart. There, at one mean-value k-point, away from Γ, VASP relaxed eleven defect structures with PBEsol, and then, with r²SCAN, the best at each charge that the defect held. A relaxation stops, often at its first step in the second functional, once it is predicted to gain under 4 meV more in the first or 8 meV in the second, and that gain is counted. One that runs out of steps may have up to 50 meV left. The size correction (after Kumagai and Oba) uses a static permittivity of 17 to 46 by axis.", "Only the nearest neighbours are listed, so longer bonds may be left out."], "caution": "The crystal's structure or ground state is in some doubt; see the notes after the results.", "structure": {"cell": {"a": 8.754, "b": 3.666, "c": 12.498}, "sites": [["Rh", "4c", 0.1637, 0.25, 0.048], ["Sb", "4c", 0.0108, 0.25, 0.6697], ["S", "4c", 0.1745, 0.25, 0.4948], ["S", "4c", 0.2989, 0.25, 0.2109], ["S", "4c", 0.4952, 0.25, 0.6014]], "relaxed_in": "r²SCAN", "starting_structure": "a calculated one from the Alexandria database"}, "values": {"host_band_gap_eV": 1.24, "stable_charges": [1, -1], "further_charges_may_be_stable": true, "transition_levels": [{"charges": "+1/-1", "above_valence_band_eV": 0.68, "below_conduction_band_eV": 0.57}], "formation_energy_with_fermi_level_at_valence_band_top_eV": {"+1": 0.24, "0": 0.94, "-1": 1.59}, "formation_energy_with_fermi_level_in_mid_gap_eV": 0.86, "growth_for_these_energies": {"favours_the_defect": "most", "chemical_potentials_from_elements_at_0_K_eV": {"Te": -0.08, "Sb": -0.55}, "in_equilibrium_with": ["the phases into which the crystal would decompose, in its place", "solid RhSbS from the Materials Project", "solid RhS₂ (structure by analogy)", "solid RhTe₂ (structure by analogy)"]}, "capture_of_a_carrier": {"charge_before": -1, "captures": "hole", "zero_phonon_line_eV": 0.66, "relaxation_energy_eV": 0.3, "mean_phonon_energy_meV": 17, "huang_rhys_factor": 17.7, "classical_barrier_to_nonradiative_capture_eV": 0.11, "emission_peak_if_radiative_eV": 0.36, "emission_width_at_300_K_eV": 0.3}}, "ground_state": {"method": "r²SCAN", "program": "our DFT code", "energy_above_hull_meV_per_atom": 12, "magnetic_order": "none"}, "notes_on_the_results": {"notes": ["Aligned by the mean electrostatic potential, HSE06's valence-band top lies 0.34 eV below r²SCAN's, and its conduction-band bottom 0.14 eV above r²SCAN's, whose gap is 0.76 eV with the supercell's settings. These values leave out spin–orbit coupling, which hardly changes the ground state's gap. Unless it is said below, a deep level stays put while those edges move, so its depth changes by that edge's shift.", "The level (+1/−1) takes more than one electron at once, but there the charge 0 lies 0.02 eV higher, so near that a negative U isn't shown.", "At a charge of +1, it has 4 S at 2.50 to 2.79 Å, where Sb had 4 S at 2.53 to 2.86 Å. At a charge of −1, it has 5 S at 2.61 to 3.13 Å, where Sb had 5 S at 2.53 to 3.20 Å.", "These energies put the crystal 12 meV per atom above its competing phases of other formulas, which is within the functional's error, so it is taken as level with them, which narrows the chemical potentials' range or fixes them.", "At a charge of −1 the defect can capture a hole from the valence-band top, which frees 0.66 eV. The atoms then move, by 4.0 amu^½ Å in mass-weighted distance, and give 0.30 eV to phonons, so the emission peaks at 0.36 eV. Of that relaxation, 0.04 eV is the correction for the cell's size, mostly for the ions' polarisation beyond it. The motion and its forces are only those within the cell. By the forces that set off that motion, the phonons' mean energy is 17 meV, and so the Huang–Rhys factor is 18. That makes the band 0.17 eV wide at half its height in the cold, and 0.30 eV at 300 K. The two states' parabolas cross 0.11 eV up, which is the classical barrier to capture without light. Any error in HSE06's gap passes into these energies. This capture is at the level (0/−1), 0.66 eV above the valence-band top and 0.59 eV below the conduction-band bottom. That isn't among the levels above, since the state at a charge of 0 misses being stable by 0.02 eV where it comes nearest. In that state, with one unpaired electron and 58% of the atoms' spin on one Te and one S, it has 4 S at 2.56 to 2.83 Å, where Sb had 4 S at 2.53 to 2.86 Å. Stiff modes rule the phonons' mean energy, so the Huang–Rhys factor is a lower bound. In our tests in GaN, this method's emission peaks were 0.15 to 0.9 eV too low.", "The remaining notes are on the crystal's structure and ground state.", "Without spin–orbit coupling, a narrow gap in r²SCAN of a compound of Sb, Te, Hg or Tl can be too wide as well as too narrow."], "on_the_method": {"known_error": "Twenty donors' levels were 0.15 eV from measured ones on average, but the seven deeper than 0.1 eV were 0.4 off and the worst 1.4; formation energies were 0.5 eV off for Schottky and Frenkel pairs, nearly all in halides, and a like calculation of neutral oxygen vacancies was 0.8 eV off."}}, "run_times": {"this_property": ["Our DFT code, r²SCAN single point (20 atoms, 30 k-points): 11 s on 4 vCPUs (Intel Xeon).", "Our DFT code, HSE06 single point with band energies (20 atoms, 48 k-points, bands at 6 k-points): 90 s on 32 vCPUs (AMD EPYC).", "Our DFT code, HSE06 single point (20 atoms, 48 k-points): 70 s on 32 vCPUs (AMD EPYC).", "Our DFT code, r²SCAN single point with band energies (20 atoms, 48 k-points, bands at 4 k-points): 37 s on 4 vCPUs (Intel Xeon).", "Our DFT code, r²SCAN DFPT Γ-point phonons, permittivity and Born charges with their ground state (20 atoms, 60 k-points, further k-points of its own for the field's response): 1.9 min on 16 vCPUs (AMD EPYC).", "pydefect, finite-size charge corrections, 11 runs: 2 to 3 s each on 4 vCPUs, summing to 23 s.", "Its runs, timed or not, include those on the perfect crystal, and any on an element, but not those behind its hull of competing phases."]}}